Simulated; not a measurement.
{"material": "NbNi₃ on AlAs(001)", "family": "metallic compounds on III–V and II–VI semiconductors", "design": {"semiconductor": "AlAs", "face": "(001)", "contact": "NbNi3"}, "name": "NbNi₃ on AlAs(001)", "semiconductor": "AlAs", "semiconductor_face": "(001)", "contact": "NbNi3", "contact_structure": "relaxed from COD 1522733", "contact_space_group": "Pmmn", "spin": "none, so any magnetic order is left out", "terminating_element": null, "segregated_element": null, "method": "Periodic cells of alternating semiconductor and contact, each with two interfaces and its own orientation of the contact, which takes the strain. The learned potential PET-MAD chose each cell's endings and arrangement. Our DFT code then relaxed all but the semiconductor's middle in r²SCAN (PAW, 480 eV). A barrier joins r²SCAN's Fermi level to the bulk's HSE06 band edges through the electrostatic potential in that middle, with spin–orbit coupling in the valence edge. It and the interface energy are means of the cell's two interfaces. The interface energy is against the bulk semiconductor and the strained contact, whose strain energy is the learned potential's, at the chemical potentials given, and against the pure element for any added atoms. A relaxation has settled once its forces are under 0.12 eV/Å and the next step promises under 0.03 eV, or once they are under 0.35 eV/Å and two steps have gained under 0.03 eV.", "check_against_measurements": {"summary": "This method failed its comparison with measurements on such contacts. Against 47 published barriers of cleanly laid contacts on III–V crystals, nearly all pure metals and two on an antimony-covered face, it was 0.30 eV off (root mean square), and 0.19 eV too low on average. The difference between two contacts on one crystal was 0.22 eV off, which is worse than the 0.17 eV of predicting none, though the difference between two semiconductors under one metal did beat that. These compounds, the ordered alloys and interface energies are unchecked. So these values are this method's, and aren't known to be a real contact's.", "properties": {}}, "notes": ["with one cell, the barrier is that of the arrangement found, and another search could give a different one", "arsenic's chemical potential is against its layers as r²SCAN relaxed them, which lie much further apart than in grey arsenic", "every interface is clean and at 0 K; the search lets the outer 3 to 4 Å of each crystal mix, which for a reactive metal can take up most or all of the contact, as that may be only 11 Å thick", "the search is short and can miss the lowest arrangement, and the barriers have no image lowering or band bending", "the k-mesh is shifted to leave out the zone's centre, so states at a band's very edge aren't sampled; a negative barrier means that the Fermi level lies in the band, and its size is rough", "VASP supplied the band edges' small steps from the k-mesh to the true extrema, and the spin–orbit shift"], "electron_barrier_eV": 1.03, "hole_barrier_eV": 0.96, "hse06_band_gap_eV": 1.99, "interface_energy_J_per_m2": 1.08, "values_are": "means over the cells", "cells_without_a_result": 0, "barrier_standard_error_eV": 0.14, "barrier_standard_error_is": "from the 0.14 eV by which such a contact's cells usually scatter", "chemical_potentials_against_the_elements_eV": {"Al": -0.63, "As": -0.63, "Nb": -0.56, "Ni": -0.19}, "cells": [{"contact_face": "(010)", "contact_strains_percent": [6.5, -0.5], "area_angstrom2": 80.6, "formula": "Al42As44Nb20Ni66", "electron_barrier_eV": 1.03, "hole_barrier_eV": 0.96, "interface_energy_J_per_m2": 1.08, "rough_electron_barriers_at_the_semiconductors_upper_and_lower_faces_from_the_field_in_its_middle_eV": [0.96, 1.1], "k_mesh": [4, 4, 1], "largest_force_eV_per_angstrom": 0.083, "relaxation_settled": true, "thickest_mixed_layer_angstrom": 1.2, "contact_atoms": 86, "contact_atoms_over_3.6_angstrom_from_the_semiconductors": 50, "structure_from_the_learned_potential": {"lattice_angstrom": [[4.014, 8.028, 0.0], [-8.028, 4.014, 0.0], [0.138, -5.123, 36.909]], "species": ["Ni", "Ni", "Ni", "Ni", "Ni", "Ni", "Ni", "Ni", "Nb", "Nb", "Nb", "Ni", "Nb", "Ni", "Ni", "Ni", "Al", "Ni", "Ni", "Ni", "As", "As", "Ni", "Ni", "As", "Ni", "As", "As", "Al", "Al", "Al", "Al", "Al", "As", "As", "As", "As", "As", "Al", "Al", "Al", "Al", "Al", "As", "As", "As", "As", "As", "Al", "Al", "Al", "Al", "Al", "As", "As", "As", "As", "As", "Al", "Al", "Al", "Al", "Al", "As", "As", "As", "As", "As", "Al", "Al", "Al", "Al", "Al", "As", "As", "As", "As", "As", "Al", "Al", "Al", "Al", "Al", "As", "As", "As", "As", "As", "Al", "Al", "Al", "Al", "Al", "As", "As", "As", "As", "As", "Al", "Al", "Al", "Al", "Al", "As", "Al", "As", "As", "As", "Ni", "Ni", "Ni", "Ni", "Ni", "Ni", "Ni", "Ni", "Nb", "Ni", "Ni", "Ni", "Nb", "Ni", "Nb", "Nb", "Ni", "Ni", "Ni", "Ni", "Ni", "Ni", "Ni", "Ni", "Ni", "Ni", "Ni", "Ni", "Nb", "Nb", "Nb", "Nb", "Ni", "Ni", "Ni", "Ni", "Ni", "Ni", "Ni", "Ni", "Ni", "Ni", "Ni", "Ni", "Nb", "Nb", "Nb", "Nb", "Ni", "Ni", "Ni", "Ni", "Ni", "Ni", "Ni", "Ni", "Ni", "Ni", "Ni", "Ni", "Nb", "Nb", "Nb", "Nb"], "cartesian_positions_angstrom": [[1.864, 5.947, -14.715], [-2.159, 7.999, -14.695], [-5.938, 7.309, -14.688], [-0.136, 1.948, -14.599], [-1.887, 5.358, -14.658], [-4.134, 3.989, -14.564], [-3.925, 11.336, -14.568], [0.139, 9.436, -14.52], [-0.035, 7.081, -13.604], [-4.202, 8.848, -13.503], [-6.144, 4.999, -13.397], [0.206, 4.46, -13.42], [-2.033, 2.904, -13.314], [-3.901, 6.338, -13.36], [2.149, 8.4, -13.238], [-1.987, 10.274, -13.199], [-1.906, 5.479, -12.264], [-5.995, 7.26, -12.212], [-2.059, 7.957, -12.198], [1.859, 5.98, -12.188], [-4.235, 3.677, -12.11], [-4.034, 11.406, -12.11], [0.086, 9.365, -11.901], [-0.061, 1.691, -11.881], [-0.092, 3.836, -11.186], [-3.928, 9.345, -11.135], [-3.964, 7.028, -11.027], [0.016, 7.135, -11.014], [-2.094, 1.798, -10.354], [-1.693, 9.785, -10.262], [-6.293, 6.01, -10.08], [2.155, 5.933, -9.789], [-1.991, 6.133, -9.565], [-5.988, 3.907, -8.772], [-2.081, 3.869, -8.612], [2.087, 8.063, -8.537], [1.934, 3.912, -8.415], [-1.989, 8.188, -8.318], [-4.068, 4.009, -7.186], [-7.929, 4.008, -7.182], [-0.106, 3.976, -7.09], [0.089, 8.049, -7.049], [-4.063, 8.041, -7.016], [0.007, 10.074, -5.678], [-4.018, 5.985, -5.692], [-4.02, 10.078, -5.675], [0.008, 1.968, -5.69], [-0.006, 6.005, -5.685], [2.007, 6.021, -4.257], [-2.007, 2.007, -4.257], [-2.007, 6.021, -4.257], [-2.007, 10.034, -4.257], [-6.021, 6.021, -4.257], [2.007, 8.028, -2.838], [-2.007, 4.014, -2.838], [-2.007, 8.028, -2.838], [-6.021, 4.014, -2.838], [2.007, 4.014, -2.838], [-4.014, 8.028, -1.419], [4.014, 8.028, -1.419], [0.0, 4.014, -1.419], [0.0, 8.028, -1.419], [-4.014, 4.014, -1.419], [-4.014, 10.034, 0.0], [0.0, 2.007, 0.0], [0.0, 6.021, 0.0], [-4.014, 2.007, 0.0], [-4.014, 6.021, 0.0], [-2.007, 6.021, 1.419], [-2.007, 10.034, 1.419], [-6.021, 6.021, 1.419], [2.007, 6.021, 1.419], [-2.007, 2.007, 1.419], [-2.007, 8.028, 2.838], [-6.021, 4.014, 2.838], [2.007, 4.014, 2.838], [2.007, 8.028, 2.838], [-2.007, 4.014, 2.838], [0.0, 4.014, 4.257], [0.0, 8.028, 4.257], [-4.014, 4.014, 4.257], [-4.014, 8.028, 4.257], [0.0, 0.0, 4.257], [-0.011, 5.995, 5.7], [-4.04, 2.006, 5.634], [-4.017, 6.047, 5.692], [-3.968, 10.015, 5.714], [-0.014, 2.023, 5.702], [-2.078, 2.088, 7.052], [2.029, 5.941, 7.08], [-6.024, 6.059, 7.118], [-1.94, 10.043, 7.14], [-2.026, 6.006, 7.14], [2.013, 8.021, 8.322], [-5.853, 4.047, 8.514], [-1.755, 8.026, 8.543], [-2.279, 4.03, 8.551], [-6.03, 8.013, 8.645], [-7.99, 4.066, 9.541], [-0.195, 4.064, 9.763], [0.33, 7.911, 10.055], [-4.169, 4.442, 10.368], [-2.633, 8.018, 10.766], [-0.093, 1.938, 11.105], [-5.611, 7.384, 11.108], [-3.903, 2.033, 11.271], [-1.424, 5.704, 11.368], [-4.242, 10.603, 11.437], [-3.721, 6.12, 12.097], [-6.008, 5.058, 12.201], [0.262, 4.183, 12.268], [0.177, 6.987, 12.295], [-1.962, 10.05, 12.31], [2.298, 8.235, 12.307], [-1.968, 2.798, 12.363], [-4.06, 8.61, 12.427], [-4.119, 3.8, 13.43], [0.257, 9.156, 13.471], [-1.82, 5.034, 13.532], [-3.614, 11.408, 13.521], [2.026, 5.852, 13.535], [-5.731, 7.222, 13.544], [-1.973, 7.752, 13.609], [0.012, 1.868, 13.686], [-3.773, 6.19, 14.718], [0.256, 4.258, 14.783], [2.254, 8.25, 14.782], [-1.776, 10.223, 14.778], [-6.021, 4.868, 14.776], [0.019, 6.875, 14.808], [-2.07, 2.867, 14.813], [-4.031, 8.855, 14.844], [1.94, 5.897, 16.033], [-2.091, 7.897, 16.043], [-0.116, 1.907, 16.086], [-4.11, 3.891, 15.987], [-1.794, 5.242, 16.047], [-5.8, 7.261, 16.037], [0.211, 9.262, 16.014], [-3.798, 11.258, 16.028], [-0.017, 6.862, 17.3], [-4.033, 8.872, 17.308], [-2.052, 2.871, 17.27], [-6.043, 4.871, 17.251], [0.256, 4.246, 17.312], [-3.768, 6.232, 17.286], [2.247, 8.232, 17.282], [-1.763, 10.235, 17.279], [-1.693, 5.2, 18.562], [-5.698, 7.214, 18.555], [0.306, 9.201, 18.514], [-3.698, 11.219, 18.514], [2.015, 5.852, 18.556], [-2.001, 7.843, 18.544], [0.008, 1.853, 18.512], [-4.019, 3.848, 18.494], [0.255, 4.248, 19.824], [-3.765, 6.229, 19.807], [2.25, 8.238, 19.748], [-1.755, 10.237, 19.74], [-0.018, 6.862, 19.829], [-4.033, 8.862, 19.82], [-2.037, 2.874, 19.759], [-6.03, 4.881, 19.75], [1.933, 5.909, 21.087], [-2.078, 7.874, 21.062], [-0.097, 1.878, 20.928], [-4.087, 3.891, 20.972], [-1.789, 5.252, 21.099], [-5.799, 7.28, 21.08], [0.22, 9.249, 21.002], [-3.804, 11.259, 20.99]]}, "structure_relaxed_in_r2scan": {"lattice_angstrom": [[4.014, 8.028, 0.0], [-8.028, 4.014, 0.0], [0.142, -5.12, 36.89]], "species": ["Ni", "Ni", "Ni", "Ni", "Ni", "Ni", "Ni", "Ni", "Nb", "Nb", "Nb", "Ni", "Nb", "Ni", "Ni", "Ni", "Al", "Ni", "Ni", "Ni", "As", "As", "Ni", "Ni", "As", "Ni", "As", "As", "Al", "Al", "Al", "Al", "Al", "As", "As", "As", "As", "As", "Al", "Al", "Al", "Al", "Al", "As", "As", "As", "As", "As", "Al", "Al", "Al", "Al", "Al", "As", "As", "As", "As", "As", "Al", "Al", "Al", "Al", "Al", "As", "As", "As", "As", "As", "Al", "Al", "Al", "Al", "Al", "As", "As", "As", "As", "As", "Al", "Al", "Al", "Al", "Al", "As", "As", "As", "As", "As", "Al", "Al", "Al", "Al", "Al", "As", "As", "As", "As", "As", "Al", "Al", "Al", "Al", "Al", "As", "Al", "As", "As", "As", "Ni", "Ni", "Ni", "Ni", "Ni", "Ni", "Ni", "Ni", "Nb", "Ni", "Ni", "Ni", "Nb", "Ni", "Nb", "Nb", "Ni", "Ni", "Ni", "Ni", "Ni", "Ni", "Ni", "Ni", "Ni", "Ni", "Ni", "Ni", "Nb", "Nb", "Nb", "Nb", "Ni", "Ni", "Ni", "Ni", "Ni", "Ni", "Ni", "Ni", "Ni", "Ni", "Ni", "Ni", "Nb", "Nb", "Nb", "Nb", "Ni", "Ni", "Ni", "Ni", "Ni", "Ni", "Ni", "Ni", "Ni", "Ni", "Ni", "Ni", "Nb", "Nb", "Nb", "Nb"], "cartesian_positions_angstrom": [[1.854, 5.932, -14.719], [-2.156, 8.001, -14.695], [-5.938, 7.319, -14.682], [-0.136, 1.948, -14.613], [-1.892, 5.366, -14.64], [-4.154, 3.975, -14.563], [-3.941, 11.33, -14.582], [0.14, 9.449, -14.512], [-0.028, 7.086, -13.62], [-4.188, 8.857, -13.488], [-6.149, 5.013, -13.401], [0.23, 4.458, -13.393], [-2.026, 2.896, -13.342], [-3.922, 6.331, -13.343], [2.169, 8.399, -13.244], [-1.959, 10.302, -13.245], [-1.902, 5.506, -12.264], [-6.019, 7.27, -12.181], [-2.073, 8.007, -12.206], [1.91, 6.02, -12.206], [-4.226, 3.684, -12.133], [-3.989, 11.384, -12.169], [0.118, 9.373, -11.883], [-0.074, 1.656, -11.884], [-0.131, 3.793, -11.182], [-3.916, 9.376, -11.06], [-3.963, 7.034, -11.038], [0.012, 7.142, -11.025], [-2.088, 1.808, -10.319], [-1.645, 9.798, -10.272], [-6.272, 6.002, -10.08], [2.051, 5.934, -9.807], [-1.989, 6.11, -9.579], [-5.985, 3.908, -8.764], [-2.076, 3.863, -8.586], [2.088, 8.058, -8.526], [1.925, 3.912, -8.418], [-1.997, 8.178, -8.335], [-4.07, 4.005, -7.173], [-7.926, 3.999, -7.179], [-0.1, 3.975, -7.069], [0.079, 8.052, -7.048], [-4.065, 8.042, -7.02], [0.004, 10.071, -5.668], [-4.019, 5.988, -5.688], [-4.018, 10.073, -5.668], [0.008, 1.96, -5.68], [-0.005, 6.009, -5.676], [2.007, 6.021, -4.257], [-2.007, 2.007, -4.257], [-2.007, 6.021, -4.257], [-2.007, 10.034, -4.257], [-6.021, 6.021, -4.257], [2.007, 8.028, -2.838], [-2.007, 4.014, -2.838], [-2.007, 8.028, -2.838], [-6.021, 4.014, -2.838], [2.007, 4.014, -2.838], [-4.014, 8.028, -1.419], [4.014, 8.028, -1.419], [0.0, 4.014, -1.419], [0.0, 8.028, -1.419], [-4.014, 4.014, -1.419], [-4.014, 10.034, 0.0], [0.0, 2.007, 0.0], [0.0, 6.021, 0.0], [-4.014, 2.007, 0.0], [-4.014, 6.021, 0.0], [-2.007, 6.021, 1.419], [-2.007, 10.034, 1.419], [-6.021, 6.021, 1.419], [2.007, 6.021, 1.419], [-2.007, 2.007, 1.419], [-2.007, 8.028, 2.838], [-6.021, 4.014, 2.838], [2.007, 4.014, 2.838], [2.007, 8.028, 2.838], [-2.007, 4.014, 2.838], [0.0, 4.014, 4.257], [0.0, 8.028, 4.257], [-4.014, 4.014, 4.257], [-4.014, 8.028, 4.257], [0.0, 0.0, 4.257], [-0.004, 5.999, 5.69], [-4.036, 2.005, 5.631], [-4.017, 6.049, 5.69], [-3.97, 10.018, 5.71], [-0.014, 2.022, 5.689], [-2.071, 2.08, 7.057], [2.027, 5.952, 7.088], [-6.037, 6.067, 7.114], [-1.939, 10.031, 7.142], [-2.013, 6.01, 7.136], [2.032, 8.027, 8.342], [-5.849, 4.049, 8.493], [-1.717, 8.02, 8.553], [-2.284, 4.033, 8.55], [-6.048, 8.022, 8.642], [-7.964, 4.05, 9.573], [-0.202, 4.06, 9.77], [0.365, 7.968, 10.112], [-4.196, 4.469, 10.359], [-2.638, 7.978, 10.759], [-0.095, 1.935, 11.106], [-5.603, 7.388, 11.107], [-3.926, 2.098, 11.26], [-1.443, 5.687, 11.39], [-4.274, 10.584, 11.462], [-3.729, 6.113, 12.092], [-6.034, 5.107, 12.193], [0.275, 4.155, 12.248], [0.183, 6.936, 12.286], [-1.982, 10.024, 12.3], [2.295, 8.234, 12.289], [-1.97, 2.774, 12.36], [-4.049, 8.589, 12.427], [-4.125, 3.798, 13.406], [0.248, 9.131, 13.437], [-1.825, 4.987, 13.527], [-3.578, 11.408, 13.517], [2.037, 5.836, 13.532], [-5.707, 7.191, 13.552], [-1.953, 7.741, 13.598], [0.011, 1.863, 13.688], [-3.774, 6.184, 14.725], [0.261, 4.265, 14.772], [2.251, 8.235, 14.765], [-1.773, 10.216, 14.764], [-6.021, 4.861, 14.778], [0.029, 6.906, 14.827], [-2.068, 2.869, 14.812], [-4.04, 8.85, 14.855], [1.911, 5.883, 16.038], [-2.104, 7.904, 16.042], [-0.138, 1.895, 16.084], [-4.103, 3.915, 15.977], [-1.788, 5.253, 16.036], [-5.812, 7.256, 16.033], [0.209, 9.276, 16.003], [-3.814, 11.258, 16.016], [-0.023, 6.866, 17.286], [-4.034, 8.872, 17.298], [-2.05, 2.87, 17.259], [-6.042, 4.864, 17.234], [0.252, 4.246, 17.311], [-3.767, 6.231, 17.287], [2.24, 8.223, 17.274], [-1.767, 10.234, 17.266], [-1.695, 5.192, 18.545], [-5.7, 7.209, 18.542], [0.306, 9.208, 18.498], [-3.7, 11.224, 18.504], [2.023, 5.845, 18.549], [-1.994, 7.844, 18.539], [0.028, 1.839, 18.497], [-4.013, 3.842, 18.484], [0.251, 4.251, 19.806], [-3.771, 6.231, 19.788], [2.242, 8.234, 19.732], [-1.76, 10.242, 19.722], [-0.027, 6.865, 19.832], [-4.039, 8.87, 19.814], [-2.042, 2.867, 19.75], [-6.039, 4.872, 19.74], [1.918, 5.92, 21.065], [-2.089, 7.892, 21.037], [-0.111, 1.88, 20.908], [-4.085, 3.904, 20.964], [-1.798, 5.241, 21.067], [-5.815, 7.284, 21.065], [0.212, 9.269, 20.974], [-3.811, 11.266, 20.977]]}}], "notes_on_the_results": {"notes": ["the chemical potentials given are in the middle of the range that the two crystals allow; the search could add or remove atoms at those, as if from a reservoir, and the interface energy includes what that gained; had the two crystals been their only source, with pure elements left over, the same cells would give about 1.3 J/m², or less if those elements reacted in turn"]}, "run_times": ["structure search with the learned potential PET-MAD (172 atoms): 846 s on 16 vCPUs (AMD EPYC).", "r²SCAN relaxation in our DFT code (172 atoms): 281 s on 16 vCPUs (Intel Xeon).", "r²SCAN single point in our DFT code (172 atoms): 691 s on 60 vCPUs (AMD EPYC)."]}